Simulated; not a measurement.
{"formula": "RaZnPH", "space_group": "P3m1", "property": "orbital make-up of the electronic states", "method": {"name": "r²SCAN, with Löwdin's projections of the states", "program": "our DFT code", "known_error": "In our tests on 61 crystals, our DFT code and VASP agreed within 0.05 eV on a centre and 1 point on a share nine times in ten, but another choice of orbitals often changes a share by 10 to 60% of itself, and typically moves a centre by 0.1 eV, or by 0.3 for an early metal's d and 0.7 for a metal's p."}, "notes": ["Our DFT code projects the states on free atoms' orbitals, made orthogonal by Löwdin's method, and our own script averages over energy, so counts and shares are approximate.", "A shell's centre is the mean energy of the middle 80% of its filled states, over all its element's atoms, and its marks are the means around their 10% and 90% points. Its count includes its share of the bonds, so a formally empty shell has one too.", "In our tests against measurement (in arXiv:1505.05245 and arXiv:2007.11150), r²SCAN put the d states of Zn and Cd 1.6 to 3.2 eV too high.", "Energies are from the valence-band top, and states are counted down to −12 eV, or −17 for Zn 3d and P 3p. A shell may have gaps between its marks, so its centre is a mean and needn't be a level. Weight in a distant band can pull a mark far out, and the centre too.", "The shares of the highest filled and the lowest empty state are means over any states that are degenerate with them. Those within 0.3 eV can differ, since a flatter band nearby can outweigh that state.", "The rest of the states lies in shells that aren't named, such as most elements' outer s, or in no orbital, as between the atoms. At the lowest empty state it is so large that the named shells are a poor description. Most metals' empty p shells aren't projected on, so their neighbours' counts and shares take in part of that weight.", "The empty d shell of Ra is projected on for the shares, and not for the counts.", "The d shell of Ra is wide enough to take in part of the neighbours' states, so its weight in the filled states can be too high.", "The values leave out spin–orbit coupling.", "The remaining notes are on the crystal's structure and ground state.", "Nearly all the compounds of Ra from which the hull is built are copies of like elements' compounds, so a missing competing phase is likelier than usual.", "The gap in r²SCAN is typically 20 to 30% too narrow, by our tests."], "structure": {"cell": {"a": 4.282, "c": 5.24}, "sites": [["Ra", "1a", 0, 0, 0], ["Zn", "1b", "1/3", "2/3", 0.4668], ["P", "1c", "2/3", "1/3", 0.5443], ["H", "1b", "1/3", "2/3", 0.14]], "relaxed_in": "r²SCAN", "starting_structure": "a guess, made by putting other elements into another crystal's structure, with its cell estimated from like compounds, by learned potentials and a fit to DFT's volumes"}, "values": {"filled_shells": {"Zn 3d": {"electrons_per_atom": 10.0, "centre_eV": -6.48, "lower_mark_eV": -6.7, "upper_mark_eV": -6.2}, "P 3p": {"electrons_per_atom": 4.8, "centre_eV": -1.39, "lower_mark_eV": -4.4, "upper_mark_eV": -0.4}, "H 1s": {"electrons_per_atom": 1.7, "centre_eV": -3.34, "lower_mark_eV": -8.8, "upper_mark_eV": -0.8}}, "shares_within_0.3_eV_of_the_valence_band_top_percent": {"P 3p": 72, "Ra 6d": 9, "H 1s": 9, "Zn 3d": 4, "the rest": 6}, "shares_within_0.3_eV_of_the_conduction_band_bottom_percent": {"Ra 6d": 50, "P 3p": 9, "H 1s": 2, "the rest": 39}, "shares_of_the_highest_filled_state_percent": {"P 3p": 89, "Zn 3d": 4, "Ra 6d": 1, "the rest": 6}, "shares_of_the_lowest_empty_state_percent": {"Ra 6d": 33, "P 3p": 9, "the rest": 57}}, "ground_state": {"method": "r²SCAN", "program": "our DFT code", "energy_above_hull_meV_per_atom": 0, "magnetic_order": "none"}, "run_times": {"this_property": ["Our DFT code, r²SCAN single point with density of states, 2 runs (4 atoms, 245 k-points, 2,475-point k-mesh for the density of states): 37 to 42 s each on 4 vCPUs (Intel Xeon).", "Of these, the runs added for the analysis of the shells (methods run: r²SCAN) used 2.5 vCPU-minutes.", "Of these, the runs added for the analysis of the band edges (methods run: r²SCAN) used 2.8 vCPU-minutes.", "A calculation may also rest on runs that weren't added for it."]}}